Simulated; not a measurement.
{"formula": "CaO", "space_group": "Fm-3m", "property": "the gap in a hybrid whose exact exchange follows the crystal's screening at every distance", "method": {"name": "a range-separated dielectric-dependent hybrid, starting from the crystal as relaxed in r²SCAN", "program": "dft", "run_in": "DD-RSH-CAM", "in_general": "DD-RSH-CAM (Chen et al., 2018, Phys. Rev. Materials 2, 073803) has full exact exchange at short range, and at long range a share 1/ε∞, by r²SCAN. Elements beyond Ni bring spin–orbit coupling, except beside some lanthanides. Zero-point motion is omitted. On 37 semiconductors without O or Cu, at measured cells, its mean error was 0.16 eV, and plain HSE06's 0.22. Many oxides' gaps are 0.5 to 1 eV too wide. The DFT code gives the permittivity, the screening and the levels. Our own scripts fit the range, and find the band edges, taking levels between the k-mesh's points from a like hybrid of shorter range."}, "notes": ["The DFT code calculated the crystal as relaxed in r²SCAN, with no atom moved, and made its orbitals self-consistent in the dielectric-dependent hybrid DD-RSH-CAM. Here its share of exact exchange falls from 100% at short range to 28.4% at long range, and the rest is PBE's. The share is half way down when two electrons are 0.33 Å apart.", "The share at long range is the inverse of the electronic permittivity, which by perturbation theory in r²SCAN is 3.52."], "structure": {"cell": {"a": 4.795}, "sites": [["Ca", "4a", 0, 0, 0], ["O", "4b", 0.5, 0.5, 0.5]], "relaxed_in": "r²SCAN", "starting_structure": "a measured one from the Crystallography Open Database"}, "values": {"band_gap_by_DD-RSH-CAM_in_eV": 7.06, "excess_of_the_least_direct_gap_over_the_band_gap_by_DD-RSH-CAM_in_eV": 0.43, "electronic_permittivity_by_r²SCAN": 3.52, "inverse_range_of_the_screening_in_Å⁻¹": 1.44}, "notes_on_the_results": {"notes": ["The inverse range, μ = 1.44 Å⁻¹, is fitted to the screening, as calculated at 112 wavevectors in the random-phase approximation on r²SCAN's bands.", "Band gap in DD-RSH-CAM, without spin–orbit coupling: 7.06 eV, indirect, from Γ to X. The least direct gap is 7.50 eV, at X."]}, "run_times": {"this_calculation": ["r²SCAN DFPT permittivity and Born charges with their ground state (2 atoms, 7×7×7 k-mesh, 8×8×8 k-mesh for the field's response in a reduced basis): 10 s on 4 vCPUs (Intel Xeon).", "RPA@r²SCAN dielectric matrix at one q-point with its ground state (2 atoms, 16 k-points, 247 empty bands, 150 eV screening cutoff): 1 s on 4 vCPUs (Intel Xeon).", "DD-RSH-CAM single point (2 atoms, 6×6×6 k-mesh): 8 s on 16 vCPUs (Intel Xeon).", "Together these used 2.9 vCPU-minutes."]}}